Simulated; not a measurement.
{"formula": "Bi3SbTe6", "space_group": "P2_1/m", "property": "infrared spectrum", "method": {"name": "r²SCAN+rVV10, from the harmonic vibrations at Γ and the Born charges, with the response to a field in r²SCAN", "program": "dft", "known_error": "In our tests of r²SCAN on 200 measured infrared and Raman lines of 41 crystals, half of the frequencies were within 1.6% and nine in ten within 7%, soft ones worst, but no intensity was compared with a measurement."}, "notes": ["By symmetry, the optical modes are 20Ag + 10Bg, seen in Raman spectra alone; and 9Au + 18Bu, seen in infrared spectra alone.", "Only a few kinds of bond are examined in naming a mode's motion, so it may also stretch others.", "The lines are at their harmonic, transverse frequencies. Stability away from Γ wasn't calculated. Intensities are areas, averaged over directions and for a mole of the formula as it's written. A relative one has the largest as 100, and is null where symmetry forbids the line. Brackets give the direction of the field that is absorbed. Only the main shares of the kinetic energy are given.", "The remaining notes are on the crystal's structure and ground state.", "The ground state's band edges weren't searched for again with spin–orbit coupling, so its gap with that may be too wide. The ground state's two gaps alone don't show whether spin–orbit coupling has inverted the bands.", "Without spin–orbit coupling, the gap in r²SCAN+rVV10 of a compound of Pb, Bi or Po can be far wider than the real one, as it is in PbTe and Bi₂Te₃.", "With spin–orbit coupling a gap in r²SCAN+rVV10 is usually too narrow, unless the bands are inverted, so it needn't be nearer the real one than the gap without."], "caution": "Some of these results are doubtful; see the notes after them.", "values": {"infrared_active_lines": 27, "strongest_line_cm-1": 70, "its_intensity_km_per_mol": 1547, "total_intensity_km_per_mol": 3819, "highest_polar_longitudinal_frequency_cm-1": 166, "lines": [{"frequency_cm-1": 15, "symmetry": "Au (∥ b)", "relative_intensity": 1, "raman_active": false, "kinetic_energy": "Bi 52%, Te 44%"}, {"frequency_cm-1": 21, "symmetry": "Bu (⊥ b)", "relative_intensity": 2, "raman_active": false, "kinetic_energy": "Te 59%, Bi 36%"}, {"frequency_cm-1": 21, "symmetry": "Bg", "relative_intensity": null, "raman_active": true, "kinetic_energy": "Bi 60%, Te 36%"}, {"frequency_cm-1": 24, "symmetry": "Ag", "relative_intensity": null, "raman_active": true, "kinetic_energy": "Bi 49%, Te 43%"}, {"frequency_cm-1": 27, "symmetry": "Bu (⊥ b)", "relative_intensity": 0, "raman_active": false, "kinetic_energy": "Bi 48%, Te 41%"}, {"frequency_cm-1": 32, "symmetry": "Ag", "relative_intensity": null, "raman_active": true, "kinetic_energy": "Bi 60%, Te 40%"}, {"frequency_cm-1": 33, "symmetry": "Au (∥ b)", "relative_intensity": 2, "raman_active": false, "kinetic_energy": "Bi 63%, Te 35%"}, {"frequency_cm-1": 33, "symmetry": "Ag", "relative_intensity": null, "raman_active": true, "kinetic_energy": "Bi 43%, Te 40%, Sb 17%"}, {"frequency_cm-1": 36, "symmetry": "Bg", "relative_intensity": null, "raman_active": true, "kinetic_energy": "Bi 53%, Te 40%"}, {"frequency_cm-1": 39, "symmetry": "Bu (⊥ b)", "relative_intensity": 7, "raman_active": false, "kinetic_energy": "Bi 50%, Te 41%"}, {"frequency_cm-1": 42, "symmetry": "Ag", "relative_intensity": null, "raman_active": true, "kinetic_energy": "Te 40%, Bi 40%, Sb 20%"}, {"frequency_cm-1": 42, "symmetry": "Bg", "relative_intensity": null, "raman_active": true, "kinetic_energy": "Bi 70%, Te 26%"}, {"frequency_cm-1": 45, "symmetry": "Bg", "relative_intensity": null, "raman_active": true, "kinetic_energy": "Sb 55%, Te 30%"}, {"frequency_cm-1": 48, "symmetry": "Au (∥ b)", "relative_intensity": 0, "raman_active": false, "kinetic_energy": "Sb 45%, Te 32%, Bi 23%"}, {"frequency_cm-1": 49, "symmetry": "Bu (⊥ b)", "relative_intensity": 4, "raman_active": false, "kinetic_energy": "Te 48%, Bi 33%, Sb 19%"}, {"frequency_cm-1": 53, "symmetry": "Ag", "relative_intensity": null, "raman_active": true, "kinetic_energy": "Te 47%, Bi 43%"}, {"frequency_cm-1": 56, "symmetry": "Ag", "relative_intensity": null, "raman_active": true, "kinetic_energy": "Te 50%, Sb 29%, Bi 21%"}, {"frequency_cm-1": 60, "symmetry": "Ag", "relative_intensity": null, "raman_active": true, "kinetic_energy": "Te 50%, Bi 37%"}, {"frequency_cm-1": 63, "symmetry": "Bu (⊥ b)", "relative_intensity": 7, "raman_active": false, "kinetic_energy": "Bi 53%, Te 43%"}, {"frequency_cm-1": 67, "symmetry": "Bu (⊥ b)", "relative_intensity": 1, "raman_active": false, "kinetic_energy": "Te 53%, Bi 24%, Sb 22%"}, {"frequency_cm-1": 70, "symmetry": "Au (∥ b)", "relative_intensity": 100, "raman_active": false, "kinetic_energy": "Te 48%, Bi 36%, Sb 16%", "motion": "stretches Bi–Te and Sb–Te"}, {"frequency_cm-1": 70, "symmetry": "Ag", "relative_intensity": null, "raman_active": true, "kinetic_energy": "Te 52%, Bi 47%"}, {"frequency_cm-1": 73, "symmetry": "Bu (⊥ b)", "relative_intensity": 0, "raman_active": false, "kinetic_energy": "Te 86%"}, {"frequency_cm-1": 76, "symmetry": "Bg", "relative_intensity": null, "raman_active": true, "kinetic_energy": "Te 51%, Bi 48%", "motion": "stretches Bi–Te"}, {"frequency_cm-1": 79, "symmetry": "Au (∥ b)", "relative_intensity": 9, "raman_active": false, "kinetic_energy": "Te 57%, Bi 43%", "motion": "stretches Bi–Te"}, {"frequency_cm-1": 80, "symmetry": "Ag", "relative_intensity": null, "raman_active": true, "kinetic_energy": "Te 78%, Bi 21%", "motion": "stretches Bi–Te"}, {"frequency_cm-1": 81, "symmetry": "Bg", "relative_intensity": null, "raman_active": true, "kinetic_energy": "Te 84%", "motion": "stretches Bi–Te"}, {"frequency_cm-1": 86, "symmetry": "Ag", "relative_intensity": null, "raman_active": true, "kinetic_energy": "Te 66%, Bi 33%", "motion": "stretches Bi–Te"}, {"frequency_cm-1": 87, "symmetry": "Bu (⊥ b)", "relative_intensity": 38, "raman_active": false, "kinetic_energy": "Te 63%, Bi 36%", "motion": "stretches Bi–Te"}, {"frequency_cm-1": 91, "symmetry": "Au (∥ b)", "relative_intensity": 0, "raman_active": false, "kinetic_energy": "Te 97%"}, {"frequency_cm-1": 93, "symmetry": "Bg", "relative_intensity": null, "raman_active": true, "kinetic_energy": "Te 99%"}, {"frequency_cm-1": 94, "symmetry": "Au (∥ b)", "relative_intensity": 1, "raman_active": false, "kinetic_energy": "Te 84%", "motion": "stretches Bi–Te"}, {"frequency_cm-1": 95, "symmetry": "Ag", "relative_intensity": null, "raman_active": true, "kinetic_energy": "Te 84%", "motion": "stretches Bi–Te"}, {"frequency_cm-1": 100, "symmetry": "Bg", "relative_intensity": null, "raman_active": true, "kinetic_energy": "Te 89%", "motion": "stretches Bi–Te"}, {"frequency_cm-1": 101, "symmetry": "Au (∥ b)", "relative_intensity": 11, "raman_active": false, "kinetic_energy": "Te 78%", "motion": "stretches Bi–Te"}, {"frequency_cm-1": 101, "symmetry": "Ag", "relative_intensity": null, "raman_active": true, "kinetic_energy": "Te 97%", "motion": "stretches Bi–Te"}, {"frequency_cm-1": 103, "symmetry": "Bu (⊥ b)", "relative_intensity": 10, "raman_active": false, "kinetic_energy": "Te 79%, Bi 20%", "motion": "stretches Bi–Te"}, {"frequency_cm-1": 103, "symmetry": "Bg", "relative_intensity": null, "raman_active": true, "kinetic_energy": "Te 71%, Bi 20%", "motion": "stretches Bi–Te"}, {"frequency_cm-1": 104, "symmetry": "Bu (⊥ b)", "relative_intensity": 25, "raman_active": false, "kinetic_energy": "Te 59%, Bi 37%", "motion": "stretches Bi–Te"}, {"frequency_cm-1": 107, "symmetry": "Bu (⊥ b)", "relative_intensity": 1, "raman_active": false, "kinetic_energy": "Te 93%", "motion": "stretches Bi–Te"}, {"frequency_cm-1": 108, "symmetry": "Ag", "relative_intensity": null, "raman_active": true, "kinetic_energy": "Te 65%, Bi 33%", "motion": "stretches Bi–Te"}, {"frequency_cm-1": 109, "symmetry": "Bu (⊥ b)", "relative_intensity": 4, "raman_active": false, "kinetic_energy": "Te 86%", "motion": "stretches Bi–Te"}, {"frequency_cm-1": 115, "symmetry": "Au (∥ b)", "relative_intensity": 0, "raman_active": false, "kinetic_energy": "Te 73%"}, {"frequency_cm-1": 117, "symmetry": "Bg", "relative_intensity": null, "raman_active": true, "kinetic_energy": "Te 75%, Sb 16%", "motion": "stretches Sb–Te and Bi–Te"}, {"frequency_cm-1": 118, "symmetry": "Ag", "relative_intensity": null, "raman_active": true, "kinetic_energy": "Te 93%", "motion": "stretches Bi–Te"}, {"frequency_cm-1": 119, "symmetry": "Bu (⊥ b)", "relative_intensity": 8, "raman_active": false, "kinetic_energy": "Te 69%, Bi 24%", "motion": "stretches Bi–Te"}, {"frequency_cm-1": 123, "symmetry": "Ag", "relative_intensity": null, "raman_active": true, "kinetic_energy": "Te 80%, Bi 18%", "motion": "stretches Bi–Te"}, {"frequency_cm-1": 127, "symmetry": "Bu (⊥ b)", "relative_intensity": 4, "raman_active": false, "kinetic_energy": "Te 62%, Bi 35%", "motion": "stretches Bi–Te"}, {"frequency_cm-1": 128, "symmetry": "Ag", "relative_intensity": null, "raman_active": true, "kinetic_energy": "Te 55%, Bi 45%", "motion": "stretches Bi–Te"}, {"frequency_cm-1": 137, "symmetry": "Ag", "relative_intensity": null, "raman_active": true, "kinetic_energy": "Te 66%, Bi 31%", "motion": "stretches Bi–Te"}, {"frequency_cm-1": 139, "symmetry": "Bu (⊥ b)", "relative_intensity": 8, "raman_active": false, "kinetic_energy": "Te 57%, Bi 41%", "motion": "stretches Bi–Te"}, {"frequency_cm-1": 141, "symmetry": "Bu (⊥ b)", "relative_intensity": 0, "raman_active": false, "kinetic_energy": "Te 66%, Bi 34%", "motion": "stretches Bi–Te"}, {"frequency_cm-1": 142, "symmetry": "Ag", "relative_intensity": null, "raman_active": true, "kinetic_energy": "Te 56%, Bi 37%", "motion": "stretches Bi–Te"}, {"frequency_cm-1": 145, "symmetry": "Bu (⊥ b)", "relative_intensity": 2, "raman_active": false, "kinetic_energy": "Te 46%, Sb 33%, Bi 21%", "motion": "stretches Sb–Te and Bi–Te"}, {"frequency_cm-1": 150, "symmetry": "Ag", "relative_intensity": null, "raman_active": true, "kinetic_energy": "Te 45%, Sb 40%", "motion": "stretches Sb–Te"}, {"frequency_cm-1": 160, "symmetry": "Ag", "relative_intensity": null, "raman_active": true, "kinetic_energy": "Te 52%, Sb 46%", "motion": "stretches Sb–Te"}, {"frequency_cm-1": 165, "symmetry": "Bu (⊥ b)", "relative_intensity": 1, "raman_active": false, "kinetic_energy": "Sb 51%, Te 48%", "motion": "stretches Sb–Te"}]}, "structure": {"cell": {"a": 13.019, "b": 4.34, "c": 13.323, "beta": 109.01}, "sites": [["Bi", "2e", 0.0502, 0.25, 0.3321], ["Bi", "2e", 0.424, 0.25, 0.8574], ["Bi", "2e", 0.6513, 0.25, 0.5651], ["Sb", "2e", 0.816, 0.25, 0.0295], ["Te", "2e", 0.0264, 0.25, 0.8834], ["Te", "2e", 0.2411, 0.25, 0.2613], ["Te", "2e", 0.388, 0.25, 0.0692], ["Te", "2e", 0.4337, 0.25, 0.6124], ["Te", "2e", 0.7548, 0.25, 0.2152], ["Te", "2e", 0.8688, 0.25, 0.5078]], "relaxed_in": "r²SCAN+rVV10", "starting_structure": "a calculated one from the Alexandria database"}, "ground_state": {"method": "r²SCAN+rVV10", "program": "dft", "energy_above_hull_meV_per_atom": 43, "magnetic_order": "none"}, "notes_on_the_results": {"notes": ["The Born charges, as means over directions and each element's atoms, are 5.06 for Bi, 4.93 for Sb and −3.35 for Te. A line's dipole needn't follow from the mean Born charges, since their principal values run from 1.95 to 6.94 for Bi, from 1.38 to 7.42 for Sb and from −6.57 to −0.57 for Te.", "The lowest vibration at Γ, at 15 cm⁻¹, is too near zero to tell whether the crystal would distort.", "Spin–orbit coupling may invert the bands, and these values, which leave it out, could then be far off."]}, "run_times": {"this_property": ["r²SCAN+rVV10 finite-difference Γ-point phonons with their ground state, 2 runs (20 atoms): 20 s (36 k-points) and 54 s (140 k-points) on one H100 GPU.", "r²SCAN DFPT permittivity and Born charges with their ground state (20 atoms, 36 k-points, 144-point k-mesh for the density and further k-points of its own for the field's response): 12 s on one H100 GPU.", "Together these used 86 s of an H100."]}}